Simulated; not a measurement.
{"formula": "Ca2ZnHfS5", "space_group": "Cmc2_1", "property": "band gap under pressure", "method": {"name": "r²SCAN, from cells of slightly less and more volume with the shape and atoms relaxed, at 0 K", "program": "dft", "known_error": "In our tests of r²SCAN on nine mostly stiff crystals without moments, the gap's dE/d ln V was on average 1.0 eV from the measured one and its dE/dP 7 meV per GPa, though a soft crystal's error per GPa can be many times that."}, "notes": ["The slopes leave out spin–orbit coupling, which can change them.", "The remaining notes are on the crystal's structure and ground state.", "The gap in r²SCAN is typically 20 to 30% too narrow, by our tests."], "values": {"gap_slope_with_pressure_meV_per_GPa": -99.3, "gap_slope_with_log_volume_eV": 4.28, "least_direct_gap_slope_with_log_volume_eV": 4.13, "hydrostatic_bulk_modulus_GPa": 43.1}, "structure": {"cell": {"a": 3.786, "b": 16.506, "c": 12.327}, "sites": [["Ca", "4a", 0, 0.0935, 0], ["Ca", "4a", 0, 0.1255, 0.3484], ["Zn", "4a", 0, 0.4407, 0.222], ["Hf", "4a", 0, 0.2172, 0.6355], ["S", "4a", 0, 0.0617, 0.6134], ["S", "4a", 0, 0.2751, 0.9922], ["S", "4a", 0, 0.2958, 0.274], ["S", "4a", 0, 0.3663, 0.6622], ["S", "4a", 0, 0.4998, 0.3865]], "relaxed_in": "r²SCAN", "starting_structure": "a calculated one from the Alexandria database"}, "ground_state": {"method": "r²SCAN", "program": "dft", "energy_above_hull_meV_per_atom": 62, "band_gap_eV": 1.43, "band_gap_with_spin_orbit_eV": 1.43, "magnetic_order": "none"}, "notes_on_the_results": {"notes": ["With 2% less and more volume (steps of 0.02 in ln V), and the shape and atoms relaxed, the pressure changes by +0.88 and −0.84 GPa, which is a bulk modulus of 43.1 GPa. Each 1% of volume changes a by 0.19%, b by 0.17% and c by 0.64%.", "The r²SCAN gap changes by −86 meV when squeezed and by +85 meV when stretched, so dE/d ln V is 4.28 eV and dE/dP is −99.3 meV per GPa.", "The least direct gap changes by −83 meV when squeezed and by +82 meV when stretched, so its dE/d ln V is 4.13 eV and its dE/dP is −95.8 meV per GPa."]}, "run_times": {"this_property": ["r²SCAN relaxation in a fixed cell, 6 runs (18 atoms, 120 k-points): from 27 s (4 steps) to 45 s (6 steps) on 16 vCPUs, summing to 3.6 min.", "r²SCAN single point with band energies, 3 runs (18 atoms, 24 k-points, bands at 54 k-points): 15 to 18 s each on 16 vCPUs (AMD EPYC), summing to 51 s.", "Together these used 71 vCPU-minutes."]}}